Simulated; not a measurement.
{"formula": "Ta2V3Co", "space_group": "R-3m", "property": "Bader charges", "method": {"name": "r²SCAN, with Bader's analysis of the density", "program": "our DFT code", "known_error": "In our tests on over 100 crystals, our DFT code's and VASP's mean charges of an element differed by 0.01 e in the median, and by about 0.3 e at most, in perchlorates, where our DFT code's match a calculation with all the electrons."}, "notes": ["A Bader charge is not an oxidation state: in a salt it's usually smaller, and in an alloy it also counts how the atoms share the space.", "Our own script averages the atoms' charges, and gives any maximum of the density on a bond between two like atoms of a non-metal or metalloid to those atoms.", "Electrons between the atoms, as in an electride, count as an atom's unless the density has a maximum there.", "The values leave out spin–orbit coupling.", "The remaining notes are on the crystal's structure and ground state.", "r²SCAN puts the magnetic metals Cr, Fe and Co too low in energy beside many of their compounds, so one that has been made can seem unstable, most of all where that element is among its competing phases.", "r²SCAN can give a metal moments that are too large, or that the real one lacks, and can choose the wrong order."], "values": {"mean_charges_e": {"Ta": 0.4, "V": 0.18, "Co": -1.35}, "mean_basin_volumes_Å3": {"Ta": 17.1, "V": 12.2, "Co": 15.5}}, "structure": {"cell": {"a": 4.956, "c": 12.165}, "sites": [["Ta", "6c", 0, 0, 0.3728], ["V", "9d", 0.5, 0, 0.5], ["Co", "3a", 0, 0, 0]], "relaxed_in": "r²SCAN", "starting_structure": "a calculated one from the Alexandria database"}, "ground_state": {"method": "r²SCAN", "program": "our DFT code", "energy_above_hull_meV_per_atom": 20, "magnetic_order": "ferromagnetic"}, "notes_on_the_results": {"notes": ["The remaining notes are on the crystal's structure and ground state.", "Another structure of this formula, one from our own calculations in space group P6_3/mmc, lies 9 meV per atom below the crystal."]}, "run_times": {"this_property": ["Our DFT code, r²SCAN single point with Bader charges (6 atoms, 1,024 k-points, spin-polarised): 52 s on 4 vCPUs (AMD EPYC)."]}}